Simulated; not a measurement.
{"step": "H in the O vacancy + H on a nearby anion → the vacancy + H₂, in a cell of charge +2", "site": "a vacancy of O", "place": "0.9 Å into the amorphous HfO₂ from interface 1, amorphous HfO₂ under amorphous Al₂O₃", "stack": "amorphous HfO₂ on amorphous Al₂O₃", "series": ["the reactions of one O vacancy (at O66, a vacancy of O) in a stack of amorphous HfO₂ on amorphous Al₂O₃, by the reagent", "the step H in the O vacancy + H on a nearby anion → the vacancy + H₂, in a cell of charge +2, at the O vacancy of amorphous HfO₂ in a stack of amorphous HfO₂ on amorphous Al₂O₃, by its depth at interface 1, amorphous HfO₂ under amorphous Al₂O₃"], "model": "The clean cell has 250 atoms and is 11.0 × 11.0 Å in the plane. It repeats 12 Å of amorphous HfO₂ and 11 Å of amorphous Al₂O₃, with no vacuum. The periodic stack has 12 Å of amorphous HfO₂ and 11 Å of amorphous Al₂O₃, with two abrupt interfaces and no hydrogen. Both glasses were melted and quenched together, with walls to keep their cations from mixing, on the learned potential NEP89, and then annealed on the learned potential PET-MAD, while a restraint kept the layers from polarising along the normal. This one was chosen from 8 that r²SCAN relaxed, by their energies, gaps, built-in fields and odd coordinations. r²SCAN aged it by keeping whichever of 210 local disturbances lowered it, and relaxed its atoms and its period at a fixed area. It is one model of many possible local structures.", "method": "Plane-wave PAW DFT in our DFT code, with waves that fade out about a cutoff of 510 eV and end at 561, the one k-point (¼, ¼, ¼) and 0.01 eV of Gaussian smearing. A model of springs sketched routes for this step, with its possible partners and the sides from which they meet. A learned potential followed those, and proposed 4 routes. The meta-GGA r²SCAN took a single point at each one's top, and relaxed the ends of each, with all atoms free in a fixed lattice. It ran a climbing-image nudged elastic band of five inner images on 1 of them. The screened hybrid HSE06 then relaxed that route's ends and band again. The values in the double range-separated hybrid HISS are single points on HSE06's structures. A charge's periodic images are removed by this study's own solution of Komsa and Pasquarello's model for layered dielectrics. A band edge is the bulk's in the same functional, lined up by the potential in its layer. Every functional's start, top and end were solved with a search for lower electronic states. This is one step at one site of one model, and another mechanism can be lower. The energies have no vibrations, tunnelling or temperature.", "known_errors": "Against 10 measured activation energies of H₂'s reaction with dangling bonds and of the H's loss, with zero-point terms, HSE06 was 0.35 eV off on average (16% of their size). That missed our marks, but beat predicting no change between like cases. The others' mean misses were: HISS 0.36 eV (17%), r²SCAN 0.39 eV (18%). At the Si and Ge of a channel, its barriers counted from H₂ in the gas were on average 0.33 eV too low (21%), and its energies to free an H atom 0.48 eV too high (18%). Some of the measured barriers count from H₂ dissolved in the oxide, which could move that first error by 0.1 eV (6%) either way. Those are all in Si, SiGe, SiC or SiO₂, and no other material's, passivant's or step's energy was checked. In 162 cases drawn at random, a wider search from another seed found a top over 0.1 eV lower in r²SCAN for 11, by up to 1.05 eV (65% of its barrier). In 124 cases, VASP's r²SCAN barrier on the same structures differed by 0.01 eV on average (0.9%).", "notes": ["In HSE06 and r²SCAN an atom over 5 Å away moves by over 0.4 Å between the ends, so the energies may include a change in the stack itself.", "In r²SCAN another route's end, with the products placed otherwise, lies 0.14 eV under this one's, so the barrier from there is that much higher."], "conventions": "The reaction energy is the end's less the start's. Each is this route's own local minimum, with the reactants or the products side by side, and their lowest form can lie well under it. Atoms keep their numbers in the clean stack, but for added ones and the site's own H, which follow those, and z runs across the layers. Each near atom is given in one periodic image, so a bond may cross the cell's edge. An IAO charge is an atom's charge in our DFT code's intrinsic atomic orbitals. This thin cell's gap is wider than the bulk's, so it can hold a carrier on atoms that it would leave in a thick layer.", "bonds_in_HSE06": {"broken": ["Hf2–O50", "Hf8–O82", "Hf13–H251", "Hf22–O94", "Hf29–H251", "Hf39–O83", "O245–H252"], "formed": ["Hf8–O90", "Hf8–O179", "Hf9–O249", "Hf29–H252", "Al159–O245", "Al163–O245", "H251–H252"]}, "barrier_eV": {"HSE06": 1.26, "HISS": 1.39, "r²SCAN": 1.1}, "reverse_barrier_eV": {"HSE06": 0.5, "HISS": 0.53, "r²SCAN": 0.43}, "reaction_energy_eV": {"HSE06": 0.77, "HISS": 0.85, "r²SCAN": 0.67}, "agreement_of_the_functionals": {"spread_of_the_barrier": "0.29 eV, or 23% of HSE06's barrier", "all_give_the_reaction_energy_one_sign": true}, "paths": {"HSE06": {"distance_along_it_angstrom": [0.0, 1.06, 2.21, 3.47, 4.43, 5.43, 6.05], "uncorrected_energy_eV": [0.0, 0.03, 0.01, 0.13, 1.41, 1.05, 0.93], "lengths_angstrom": {"Hf2–O50": [2.51, 2.79, 3.05, 3.04, 3.09, 3.12, 3.19], "Hf8–O82": [2.34, 2.45, 3.11, 3.07, 3.04, 3.09, 3.16], "Hf8–O90": [3.21, 3.12, 2.33, 2.32, 2.31, 2.29, 2.29], "Hf8–O179": [3.54, 3.36, 2.81, 2.86, 2.86, 2.84, 2.74], "Hf9–O249": [3.14, 2.44, 2.51, 2.46, 2.36, 2.33, 2.31], "Hf13–H251": [2.08, 2.07, 2.08, 2.13, 2.45, 2.69, 2.72], "Hf22–O94": [2.41, 2.48, 2.9, 2.88, 2.89, 2.89, 2.92], "Hf29–H251": [1.93, 1.93, 1.93, 1.95, 2.33, 2.42, 2.35], "Hf29–H252": [4.66, 4.71, 4.78, 3.68, 3.08, 2.55, 2.27], "Hf39–O83": [2.74, 2.93, 3.17, 3.14, 3.16, 3.18, 3.23], "Al158–H251": [3.52, 3.57, 3.57, 3.45, 2.86, 2.92, 3.08], "Al159–O245": [2.87, 2.86, 2.83, 2.88, 2.83, 2.45, 2.2], "Al163–O245": [2.59, 2.57, 2.52, 2.78, 2.74, 2.11, 2.02], "O245–H252": [0.96, 0.97, 0.97, 0.97, 1.62, 2.66, 3.1], "H251–H252": [2.97, 3.0, 3.05, 1.95, 0.83, 0.76, 0.76]}}, "r²SCAN": {"distance_along_it_angstrom": [0.0, 0.98, 2.16, 3.23, 4.0, 4.9, 5.59], "uncorrected_energy_eV": [0.0, 0.02, 0.07, 0.21, 1.25, 0.97, 0.83], "lengths_angstrom": {"Hf2–O50": [2.51, 2.75, 3.01, 3.06, 3.09, 3.12, 3.21], "Hf8–O82": [2.33, 2.41, 3.02, 3.02, 3.02, 3.07, 3.15], "Hf8–O90": [3.19, 3.14, 2.37, 2.34, 2.33, 2.31, 2.31], "Hf8–O179": [3.54, 3.4, 2.91, 2.86, 2.85, 2.83, 2.71], "Hf9–O249": [3.11, 2.43, 2.43, 2.42, 2.34, 2.31, 2.29], "Hf13–H251": [2.07, 2.07, 2.08, 2.21, 2.47, 2.69, 2.71], "Hf22–O94": [2.41, 2.47, 2.84, 2.87, 2.88, 2.88, 2.92], "Hf29–H251": [1.92, 1.92, 1.92, 1.99, 2.31, 2.39, 2.34], "Hf29–H252": [4.63, 4.69, 4.34, 3.48, 3.04, 2.54, 2.27], "Hf39–O83": [2.73, 2.89, 3.13, 3.14, 3.16, 3.18, 3.23], "Al158–H251": [3.5, 3.54, 3.57, 3.27, 2.87, 2.93, 3.1], "Al159–O245": [2.89, 2.88, 2.85, 2.94, 2.82, 2.48, 2.2], "Al163–O245": [2.61, 2.59, 2.63, 2.88, 2.73, 2.18, 2.02], "O245–H252": [0.97, 0.97, 0.96, 0.98, 1.67, 2.61, 3.1], "H251–H252": [2.93, 2.97, 2.6, 1.67, 0.82, 0.76, 0.76]}}}, "hydrogen's_vibrations_in_r²SCAN": {"moving_atoms_with_all_others_held": ["H251", "H252"], "harmonic_modes_per_cm": {"start": [615, 683, 1025, 1109, 1640, 3534], "top": [433, 667, 713, 934, 1187, 3001], "end": [385, 516, 629, 699, 909, 4138]}, "note": "The top's unstable mode needs atoms that are held here, so it isn't among these, and the top's zero-point term keeps a mode too many.", "zero_point_energy_to_add_eV": {"barrier": {"H": -0.104, "D": -0.073}, "reverse_barrier": {"H": -0.021, "D": -0.015}, "reaction_energy": {"H": -0.083, "D": -0.058}}}, "rates": {"about": "Estimates as (kT/h) exp(−barrier/kT), with any zero-point term above, and with no entropy or tunnelling. They are for atoms that already lie as at that end, so the supply of a reactant isn't in them. A barrier under 0.15 eV has none, nor has a path with no top between its ends, or an end that is held or that lies over a dip. The isotope ratio is from the harmonic partition functions of the modes above. An error of 0.1 eV is a factor of 18 at 125 °C, and of 6 at 400 °C.", "forward at 125 °C": {"log10_per_second": {"HSE06": -1.7, "HISS": -3.4, "r²SCAN": 0.3}, "spread_in_decades": 3.7, "rate_over_that_with_D_for_every_moving_H": 2.1}, "forward at 400 °C": {"log10_per_second": {"HSE06": 4.5, "HISS": 3.5, "r²SCAN": 5.7}, "spread_in_decades": 2.2, "rate_over_that_with_D_for_every_moving_H": 1.4}, "reverse at 125 °C": {"log10_per_second": {"HSE06": 6.9, "HISS": 6.5, "r²SCAN": 7.7}, "spread_in_decades": 1.2, "rate_over_that_with_D_for_every_moving_H": 1.4}, "reverse at 400 °C": {"log10_per_second": {"HSE06": 9.6, "HISS": 9.3, "r²SCAN": 10.1}, "spread_in_decades": 0.8, "rate_over_that_with_D_for_every_moving_H": 1.3}}, "electrons_in_HSE06": {"gap of amorphous HfO₂, eV": 5.55, "start": {"iao_charges": {"H251": -0.3, "H252": 0.37, "Al158": 1.34, "Hf29": 1.49, "Hf13": 1.56, "O245": -0.75}}, "top": {"iao_charges": {"H251": -0.16, "H252": 0.18, "Al158": 1.31, "Hf29": 1.55, "Hf13": 1.58, "O245": -0.89}, "localised orbitals over the valence edge of amorphous HfO₂": [{"eV": -0.47, "spin": "both", "filling": 1.0, "largest_shares": {"O245": 0.36, "O232": 0.07}}, {"eV": -0.02, "spin": "both", "filling": 1.0, "largest_shares": {"O245": 0.48, "O232": 0.14, "O95": 0.14}}, {"eV": 5.11, "spin": "both", "filling": 0.0, "largest_shares": {"Hf29": 0.17, "H251": 0.08, "Hf13": 0.07, "O106": 0.05}}]}, "end": {"iao_charges": {"H251": 0.03, "H252": 0.07, "Al158": 1.32, "Hf29": 1.53, "Hf13": 1.59, "O245": -0.86}}}, "ends_in_HSE06": {"start": [{"atom": "H251", "bonds_angstrom": {"Hf29": 1.927, "Hf13": 2.08}, "bond_angles_degrees": [109.9]}, {"atom": "H252", "bonds_angstrom": {"O245": 0.965}}, {"atom": "Al158", "bonds_angstrom": {"O232": 1.783, "O201": 1.851, "O245": 1.892, "O243": 1.974, "O73": 2.074}}, {"atom": "Hf29", "bonds_angstrom": {"H251": 1.927, "O238": 2.008, "O237": 2.012, "O85": 2.042, "O118": 2.111, "O106": 2.18}}, {"atom": "Hf13", "bonds_angstrom": {"O118": 2.067, "O88": 2.073, "H251": 2.08, "O44": 2.108, "O216": 2.122, "O83": 2.158, "O74": 2.234}}, {"atom": "O245", "bonds_angstrom": {"H252": 0.965, "Al158": 1.892, "Al124": 1.982}, "bond_angles_degrees": [113.6, 116.3, 128.4]}], "end": [{"atom": "H251", "bonds_angstrom": {"H252": 0.759}}, {"atom": "H252", "bonds_angstrom": {"H251": 0.759, "Hf29": 2.27}, "bond_angles_degrees": [86.3]}, {"atom": "Al158", "bonds_angstrom": {"O232": 1.804, "O245": 1.84, "O201": 1.893, "O243": 1.984, "O73": 2.153}}, {"atom": "Hf29", "bonds_angstrom": {"O85": 1.994, "O238": 2.0, "O106": 2.012, "O237": 2.015, "O118": 2.132, "H252": 2.27}}, {"atom": "Hf13", "bonds_angstrom": {"O83": 2.033, "O118": 2.049, "O88": 2.07, "O216": 2.127, "O44": 2.133, "O74": 2.133}}, {"atom": "O245", "bonds_angstrom": {"Al158": 1.84, "Al124": 1.982, "Al163": 2.017, "Al159": 2.204}, "bond_angles_degrees": [77.4, 88.6, 102.9, 116.1, 119.7, 124.2]}]}, "near_atoms_in_HSE06_angstrom": {"start": {"H252": [0.8, -0.95, 1.28], "H251": [0.21, 0.14, -1.42], "O245": [0.07, -0.47, 1.69], "O88": [-1.82, -1.32, -0.03], "Al158": [0.39, 1.39, 1.87], "O201": [1.84, 1.45, 0.72], "O44": [1.5, -1.76, -1.34], "Hf13": [-0.59, -1.77, -1.64], "O232": [-1.39, 1.47, 1.75], "Al124": [-1.65, -1.45, 1.82], "O238": [-1.95, 1.89, -0.75], "Hf29": [-0.87, 1.42, -2.37], "O118": [-1.84, -0.44, -2.61], "Al156": [1.73, -2.88, -0.02], "O74": [0.04, -3.33, -0.17], "Hf17": [2.32, 2.75, -0.89], "O85": [0.76, 2.64, -2.24], "O208": [2.46, -2.01, 1.21], "O50": [3.05, 1.31, -2.3], "O188": [2.68, 0.01, 2.98], "Al159": [2.33, -1.76, 2.9], "O176": [-1.73, -0.69, 3.57], "O73": [-0.09, 1.16, 3.87], "O95": [0.71, -2.29, 3.4], "O243": [0.92, 3.12, 2.65], "O216": [-0.07, -2.16, -3.66], "Al163": [0.06, -0.77, 4.26], "O237": [-0.64, 0.98, -4.32], "O83": [-1.64, -3.56, -2.21], "O179": [2.45, -0.67, -3.79], "O106": [-1.79, 3.34, -2.84], "O82": [-4.27, -2.1, -1.39], "Al157": [0.92, 2.55, 4.35], "Hf39": [0.04, -5.22, -0.81], "Hf22": [-3.48, -4.02, -1.51], "O94": [-1.94, 5.45, -0.47], "Hf2": [5.36, 1.23, -1.31], "Hf9": [-2.31, 3.93, -4.64], "Hf8": [-5.29, -2.03, -3.48], "O90": [4.59, -0.01, -5.72], "O249": [-3.79, 3.85, -7.4]}, "top, those over 0.1 Å from the start": {"H252": [0.0, 0.0, 0.0], "H251": [0.02, 0.3, -0.78], "O245": [0.09, -0.49, 1.54], "Al158": [0.43, 1.27, 1.88], "O44": [1.36, -1.65, -1.31], "Hf13": [-0.74, -1.87, -1.63], "O232": [-1.33, 1.57, 1.75], "Al124": [-1.5, -1.41, 1.83], "O238": [-1.94, 2.02, -0.77], "Hf29": [-0.99, 1.57, -2.46], "Al156": [1.61, -2.83, -0.02], "O74": [-0.04, -3.39, -0.26], "Hf17": [2.25, 2.67, -0.94], "O85": [0.6, 2.76, -2.26], "O208": [2.65, -2.22, 1.15], "O50": [2.59, 1.14, -2.34], "Al159": [2.32, -1.75, 2.76], "O237": [-0.52, 0.85, -4.3], "O83": [-1.89, -3.44, -2.29], "O179": [2.61, -0.91, -3.81], "O106": [-2.02, 3.22, -3.06], "O82": [-4.45, -1.97, -1.16], "Hf39": [0.15, -5.34, -0.79], "Hf22": [-3.76, -3.79, -1.61], "O94": [-1.81, 5.38, -0.51], "Hf2": [5.48, 1.17, -1.27], "Hf9": [-2.43, 3.95, -4.89], "Hf8": [-5.67, -1.8, -3.94], "O90": [4.66, -0.26, -5.52], "O249": [-3.45, 3.92, -7.01]}, "end, those over 0.1 Å from the start": {"H252": [-0.28, 0.55, -0.63], "H251": [0.39, 0.47, -0.99], "O245": [0.33, -0.57, 2.19], "O88": [-1.65, -1.18, 0.07], "Al158": [0.53, 1.25, 1.99], "O44": [1.31, -1.59, -1.26], "Hf13": [-0.76, -1.91, -1.65], "O232": [-1.25, 1.39, 1.74], "Al124": [-1.45, -1.4, 1.93], "O238": [-1.89, 2.03, -0.77], "Hf29": [-1.0, 1.6, -2.51], "Al156": [1.57, -2.85, -0.03], "O74": [-0.06, -3.43, -0.33], "Hf17": [2.26, 2.64, -0.94], "O85": [0.59, 2.79, -2.27], "O208": [2.52, -2.24, 1.2], "O50": [2.52, 1.09, -2.34], "O188": [2.79, 0.05, 2.93], "Al159": [2.14, -1.68, 2.79], "O73": [-0.14, 1.23, 4.04], "O95": [0.73, -2.48, 3.6], "O243": [1.04, 3.03, 2.7], "O237": [-0.51, 0.82, -4.31], "O83": [-1.92, -3.45, -2.3], "O179": [2.68, -0.96, -3.81], "O106": [-2.04, 3.22, -3.08], "O82": [-4.29, -1.92, -1.16], "Hf39": [0.17, -5.39, -0.79], "Hf22": [-3.77, -3.79, -1.62], "O94": [-1.79, 5.36, -0.54], "Hf2": [5.53, 1.13, -1.25], "Hf9": [-2.44, 3.95, -4.92], "Hf8": [-5.72, -1.79, -3.97], "O90": [4.65, -0.24, -5.53], "O249": [-3.43, 3.92, -7.01]}}, "run_times": ["r²SCAN relaxation in our DFT code (250 atoms): 68 s on 16 vCPUs (AMD EPYC).", "r²SCAN single point with a search for lower states in our DFT code, 4 runs (250 to 251 atoms): 233 to 704 s each on 16 vCPUs (AMD EPYC, Intel Xeon).", "sketches of the reaction's routes from a model of springs: 6 s on 2 vCPUs (AMD EPYC).", "searches for saddles and their ends with a learned potential, and not DFT (251 atoms): 52 s on one shared H100.", "r²SCAN single point in our DFT code, 4 runs (251 atoms): 98 to 267 s each on 16 vCPUs (AMD EPYC, Intel Xeon).", "r²SCAN relaxation of a reaction's end in our DFT code, 8 runs (251 atoms): 161 to 1,025 s each on 16 vCPUs (AMD EPYC, AMD EPYC 9755, Intel Xeon, Intel Xeon 6975P-C).", "r²SCAN elastic band in our DFT code (251 atoms): 1,260 s on 16 vCPUs (AMD EPYC).", "HSE06 relaxation in our DFT code (250 atoms): 497 s on 16 vCPUs (AMD EPYC).", "HSE06 single point with a search for lower states in our DFT code (250 atoms): 50 s on one H200.", "HSE06 relaxation of a reaction's end in our DFT code, 2 runs (251 atoms): 21 to 29 s each on one H100.", "HSE06 elastic band in our DFT code (251 atoms): 145 s on one H100.", "HSE06 single point with a search for lower states in our DFT code, 3 runs (251 atoms): 48 to 50 s each on one H100.", "HISS single point with a search for lower states in our DFT code, 3 runs (251 atoms): 69 to 115 s each on one H100.", "HISS single point with a search for lower states in our DFT code (250 atoms): 88 s on one H200.", "r²SCAN displacements of hydrogen in our DFT code, 3 runs (251 atoms): 385 to 617 s each on 16 vCPUs (AMD EPYC, Intel Xeon)."]}